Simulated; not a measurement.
{"formula": "Rb3CmV2O8", "space_group": "P-3m1", "property": "electric field gradients and quadrupole couplings", "method": {"name": "r²SCAN", "program": "dft", "known_error": "In our tests on 74 crystals, none a known magnet or with a U, 83 quadrupole couplings lay typically 10% from the measured ones, but small ones can be far off, and in four salts with nearly degenerate d orbitals Fe's Mössbauer splittings were mostly 1.6 to 3 times too large."}, "notes": ["The gradients are for atoms at rest. Vzz is the tensor's principal value of largest size. A coupling is the size of eQVzz/h, for the isotope's tabulated quadrupole moment Q (Stone, IAEA, INDC(NDS)-0833, 2021). A site's number counts its element's sites in the structure's order.", "Spin–orbit coupling is left out, which can move the gradients at and beside Cm. In our tests it moved some heavy elements' by next to nothing, and Bi's in Bi₂Se₃ by over half.", "The gradients are those of the magnetic state, whose order, uneven filling of the orbitals or slight distortion can give a site a gradient or an asymmetry that the structure's symmetry forbids. Where it makes a site's atoms differ, the largest is given. An NQR line leaves out the hyperfine field of that order, which would split it.", "The remaining notes are on the crystal's structure and ground state.", "Nearly all the compounds of Cm from which the hull is built are copies of like elements' compounds, so a missing competing phase is likelier than usual.", "In a wide-gap oxide of Ti, V, Nb, Ta, Mo or W, the gap in r²SCAN is typically 0 to 15% below the measured edge of absorption, by our tests.", "With spin–orbit coupling a gap in r²SCAN is usually too narrow, so it needn't be nearer the real one than the gap without.", "r²SCAN can choose the wrong magnetic order, or give one to a crystal that really has none."], "caution": "Some of these results are doubtful; see the notes after them.", "structure": {"cell": {"a": 6.078, "c": 7.886}, "sites": [["Rb", "1a", 0, 0, 0], ["Rb", "2d", "1/3", "2/3", 0.3042], ["Cm", "1b", 0, 0, 0.5], ["V", "2d", "1/3", "2/3", 0.751], ["O", "2d", "1/3", "2/3", 0.9599], ["O", "6i", 0.1782, 0.8218, 0.6755]], "relaxed_in": "r²SCAN", "starting_structure": "a guess, made by putting other elements into another crystal's structure, with its cell estimated from like compounds, by learned potentials and a fit to DFT's volumes"}, "values": {"sites": {"Rb1": {"Vzz_1e21_V_per_m2": -2.4, "asymmetry": 0.0, "isotope": "87Rb", "quadrupole_coupling_size_MHz": 7.76, "highest_NQR_line_MHz": 3.88}, "Rb2": {"Vzz_1e21_V_per_m2": -0.035, "asymmetry": 0.01, "isotope": "87Rb", "quadrupole_coupling_size_MHz": 0.114, "highest_NQR_line_MHz": 0.057}, "Cm": {"Vzz_1e21_V_per_m2": null}, "V": {"Vzz_1e21_V_per_m2": -2.06, "asymmetry": 0.0, "Vzz_axis": "along c (towards a neighbouring O)", "isotope": "51V", "quadrupole_coupling_size_MHz": 2.6, "highest_NQR_line_MHz": 0.556}, "O1": {"Vzz_1e21_V_per_m2": 0.23, "asymmetry": 0.0, "isotope": "17O", "quadrupole_coupling_size_MHz": 0.141, "highest_NQR_line_MHz": 0.042}, "O2": {"Vzz_1e21_V_per_m2": 2.04, "asymmetry": 0.87, "isotope": "17O", "quadrupole_coupling_size_MHz": 1.26, "highest_NQR_line_MHz": 0.341}}}, "ground_state": {"method": "r²SCAN", "program": "dft", "energy_above_hull_meV_per_atom": 0, "magnetic_order": "antiferromagnetic"}, "notes_on_the_results": {"notes": ["In 10²¹ V/m², Vzz comes out as −9.01 (asymmetry 0.00) at Cm. That isn't given as a value, since the f shell may be partly filled, and this calculation can't be relied on for which of its orbitals are filled.", "By Löwdin's projections, V's d orbitals hold 3.32 electrons, and dxy + dx²−y² − (dxz + dyz)/2 − dz² is −0.14, with z along the axis of Vzz. These counts move charge from anions to cations, so they compare only between sites with like neighbours, and to about 0.03 electron. A positive imbalance makes Vzz more positive, but uneven p orbitals, which aren't counted, often outweigh it.", "Where the asymmetry is near 1, Vzz's sign and axis say little."]}, "run_times": {"this_property": ["r²SCAN single point with electric field gradients (28 atoms, 72 k-points, spin-polarised): 54 s on 16 vCPUs (Intel Xeon).", "r²SCAN single point (28 atoms, 72 k-points, spin-polarised): 78 s on 16 vCPUs (Intel Xeon).", "Together these used 35 vCPU-minutes."]}}